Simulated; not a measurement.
{"formula": "Zn2OS", "space_group": "I-42d", "property": "point defect", "of": {"defect": "Zn vacancy"}, "method": {"name": "r²SCAN supercell at one k-point, searched from several starting structures in PBEsol, corrected for its size, and set against HSE06's band edges", "program": "VASP 6.6.1, with our DFT code for the band edges and the permittivity, and pydefect 0.10.1 for the correction"}, "notes": ["Charges from +4 to −2 were calculated, in a supercell of 64 atoms whose images lie 9.9 Å apart. There, at one mean-value k-point, away from Γ, VASP relaxed 34 defect structures with PBEsol, and then, with r²SCAN, the best at each charge that the defect held. A relaxation stops, often at its first step in the second functional, once it is predicted to gain under 4 meV more in the first or 8 meV in the second, and that gain is counted. One that runs out of steps may have up to 50 meV left. The size correction (after Kumagai and Oba) uses a static permittivity of 9.4 to 9.7 by axis.", "At a charge of 0 or above, the vacancy's holes can bond the anions around it in many ways. So further starting structures brought those anions together, or moved one towards the empty site. The most promising new structures, if any, were also relaxed in r²SCAN, and count where it finds them clearly lower. A still lower one isn't ruled out.", "The remaining notes are on the crystal's structure and ground state.", "The gap of an oxide of Zn, Cd, In or tetravalent Sn in r²SCAN is often half the real one."], "caution": "Some of these results are doubtful; see the notes after them.", "structure": {"cell": {"a": 4.958, "c": 9.901}, "sites": [["Zn", "8d", 0.1943, 0.25, 0.125], ["O", "4a", 0, 0, 0], ["S", "4b", 0, 0, 0.5]], "relaxed_in": "r²SCAN", "starting_structure": "a calculated one from the Open Quantum Materials Database"}, "values": {"host_band_gap_eV": 2.56, "stable_charges": [4, 2, 0, -2], "further_charges_may_be_stable": true, "transition_levels": [{"charges": "+4/+2", "above_valence_band_eV": 0.42, "below_conduction_band_eV": 2.14}, {"charges": "+2/0", "above_valence_band_eV": 0.72, "below_conduction_band_eV": 1.83}, {"charges": "0/-2", "above_valence_band_eV": 1.44, "below_conduction_band_eV": 1.11}], "formation_energy_with_fermi_level_at_valence_band_top_eV": {"+4": 0.27, "+3": 1.0, "+2": 1.1, "+1": 2.6, "0": 2.56, "-2": 5.44}, "formation_energy_with_fermi_level_in_mid_gap_eV": 2.56, "growth_for_these_energies": {"favours_the_defect": "most", "chemical_potentials_from_elements_at_0_K_eV": {"Zn": -1.42}, "in_equilibrium_with": ["the phases into which the crystal would decompose, in its place", "solid ZnO from the Materials Project", "solid ZnS from the Materials Project", "solid ZnSO₄ from the Materials Project"]}, "opposite_growth": {"chemical_potentials_from_elements_at_0_K_eV": {"Zn": 0.0}, "in_equilibrium_with": ["the phases into which the crystal would decompose, in its place", "elemental Zn"], "adds_to_formation_energy_eV": 1.42}}, "ground_state": {"method": "r²SCAN", "program": "our DFT code", "energy_above_hull_meV_per_atom": 65, "magnetic_order": "none"}, "notes_on_the_results": {"notes": ["Aligned by the mean electrostatic potential, HSE06's valence-band top lies 0.57 eV below r²SCAN's, and its conduction-band bottom 0.26 eV above r²SCAN's, whose gap is 1.73 eV with the supercell's settings. Unless it is said below, a deep level stays put while those edges move, so its depth changes by that edge's shift.", "The level (+4/+2) takes more than one electron at once (negative U), and there the charge +3 lies 0.32 eV higher. The level (+2/0) takes more than one electron at once (negative U), and there the charge +1 lies 0.77 eV higher. The level (0/−2) takes more than one electron at once, but there the charge −1 lies 0.08 eV higher with its hole self-trapped (and its self-interaction taken out), so near that a negative U isn't shown.", "At a charge of −2, its 2 nearest O (at first 2.00 Å away) move about 0.25 Å outwards, and its 2 nearest S (at first 2.32 Å away) move about 0.15 Å inwards. At a charge of 0, its 2 nearest O (at first 2.00 Å away) move about 0.25 Å outwards, and its 2 nearest S (at first 2.32 Å away) move about 0.5 Å inwards, and two S have formed a bond of 2.11 Å. At a charge of +2, one S atom nearby moves 1.8 Å towards the site, and then has 1 O at 1.67 Å and 1 S at 2.08 Å. At a charge of +4, one S atom nearby moves 2.2 Å, into the empty site, and then has 2 O at 1.54 Å and 1 S at 2.18 Å.", "These energies put the crystal 65 meV per atom above its competing phases of other formulas, so it is taken as level with them, which narrows the chemical potentials' range or fixes them.", "The following capture's numbers are only for information, and aren't settled, since one of its two states is never stable. At a charge of −1 the defect can capture an electron from the conduction-band bottom, which frees 1.19 eV. The atoms then move, by 3.0 amu^½ Å in mass-weighted distance, and give 0.54 eV to phonons, so the emission peaks at 0.65 eV. Of that relaxation, 0.19 eV is the correction for the cell's size, mostly for the ions' polarisation beyond it. The motion and its forces are only those within the cell. By the forces that set off that motion, the phonons' mean energy is 36 meV, and so the Huang–Rhys factor is 15. That makes the band 0.33 eV wide at half its height in the cold, and 0.42 eV at 300 K. The two states' parabolas cross 0.19 eV up, which is the classical barrier to capture without light. Any error in HSE06's gap passes into these energies. This capture is at the level (−1/−2), 1.37 eV above the valence-band top and 1.19 eV below the conduction-band bottom. That isn't among the levels above, since the state at a charge of −1 misses being stable by 0.08 eV where it comes nearest. In that state the hole traps itself. 52% of its orbital is on one S, with 19% in all on two more S nearby. The first S's 3 bonds to Zn, of 2.26 Å, lengthen by between 0.05 and 0.10 Å.", "With the Fermi level at the valence-band top, the formation energy is 4.08 eV at a charge of −1. By these runs that charge is never stable.", "O₂ is taken as no richer than at 1000 K and 1 bar, and all else is at 0 K. No growth is in equilibrium with so unstable a crystal. Its own atoms' chemical potentials are on average 0.07 eV higher than those that are used, and one element's may be many times that, which would shift the formation energies, but not the levels.", "The size correction reaches 2.3 eV, so the energy at a charge of +4 is less sure. The level (+4/+2) lies inside r²SCAN's own valence band, and would leave the gap if it moved with that edge to HSE06's. At a charge of +4 it has in effect become S on Zn's site beside a vacancy of S. No barrier to that change was calculated, so a plain vacancy may persist, with other levels. Only the nearest neighbours are listed, so longer bonds may be left out. HSE06 often makes so wide a gap too narrow, by a few tenths of an eV or, in the widest, by over 2 eV, so levels may lie further from one edge or both than is given, and one just inside the true gap may be missed. The edges' error also passes into the formation energies of charged states, and of those with a shallow or localised carrier."], "on_the_method": {"known_error": "This sort of defect wasn't checked systematically, but donors' levels deeper than 0.1 eV were 0.4 eV from measured ones on average, and anion vacancies' 0.6 eV; formation energies were 0.5 eV off for Schottky and Frenkel pairs, nearly all in halides, and a like calculation of neutral oxygen vacancies was 0.8 eV off."}}, "run_times": {"this_property": ["Our DFT code, r²SCAN single point (8 atoms, 75 k-points): 6 s on 4 vCPUs (Intel Xeon).", "Our DFT code, HSE06 single point with band energies (8 atoms, 75 k-points, bands at 1 k-point): 17 s on 16 vCPUs (AMD EPYC).", "Our DFT code, r²SCAN single point with band energies (8 atoms, 147 k-points, bands at 4 k-points): 8 s on 4 vCPUs (AMD EPYC).", "Our DFT code, r²SCAN DFPT Γ-point phonons, permittivity and Born charges with their ground state (8 atoms, 128 k-points, 432-point k-mesh for the density and further k-points of its own for the field's response): 28 s on 16 vCPUs (AMD EPYC).", "pydefect, finite-size charge corrections, 37 runs: 2 to 5 s each on 4 vCPUs, summing to 94 s.", "Its runs, timed or not, include those on the perfect crystal, and any on an element, but not those behind its hull of competing phases."]}}